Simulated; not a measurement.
{"formula": "SrPtS3", "space_group": "Pnma", "property": "refractive index and optical absorption", "method": {"name": "r²SCAN by independent particles, moved to HSE06's gap, without excitons, local fields, phonons or spin–orbit coupling", "program": "dft", "known_error": "In our tests on 54 crystals with direct gaps over 1.2 eV, it missed the refractive index measured below the gap by 3% on average, while Abbe numbers were about a quarter too high, and absorption near the edge was often only half the measured."}, "notes": ["If p, d or f levels of Pt form a band edge, spin–orbit coupling mixes them, which can brighten a weak or forbidden transition, though not one that parity forbids.", "The onsets share the error of HSE06's gap. In our tests on nine compounds of Pd, Pt or Ir without moments, none an oxide, fluoride or chloride, HSE06 missed the measured gap by 0.3 eV on average, either way.", "Coordinates of k are in the reciprocal axes of the conventional cell."], "structure": {"cell": {"a": 7.914, "b": 3.758, "c": 13.921}, "sites": [["Sr", "4c", 0.0879, 0.25, 0.1757], ["Pt", "4c", 0.3329, 0.25, 0.9477], ["S", "4c", 0.2003, 0.25, 0.793], ["S", "4c", 0.3399, 0.25, 0.4969], ["S", "4c", 0.4893, 0.25, 0.0949]], "relaxed_in": "r²SCAN", "starting_structure": "a calculated one from the Open Quantum Materials Database"}, "values": {"refractive_index_at_long_wavelengths": 3.2, "electronic_permittivity": 10.2, "refractive_index_at_589_nm": 4.75, "refractive_index_at_589_nm_by_polarisation": {"along a": 4.49, "along b": 5.77, "along c": 3.78}, "birefringence_at_long_wavelengths": 0.586, "birefringence_at_589_nm": 1.987, "abbe_number": null, "onset_of_direct_absorption_at_1_per_μm_eV": 2.0, "onset_above_band_gap_eV": 0.66, "onset_of_direct_absorption_at_10_per_μm_eV": 2.09, "direct_absorption_at_589_nm_per_μm": 11, "efficiency_of_an_ideal_solar_cell_0.5_μm_thick_by_direct_absorption_percent": 14.2}, "ground_state": {"method": "r²SCAN", "program": "dft", "energy_above_hull_meV_per_atom": 47, "magnetic_order": "none"}, "notes_on_the_results": {"notes": ["Every transition is moved up by 0.55 eV, which makes the least direct gap 1.81 eV, as in HSE06. The band gap in HSE06 is 1.34 eV, and without phonons nothing is absorbed between the two.", "The transition across r²SCAN's least direct gap, at a point near k = (0, 0.09, 0), is forbidden or nearly so: its Kane energy 2|p|²/m is under 0.01 eV. The first transition at that point whose mean Kane energy is 1 eV or more lies 0.48 eV higher.", "The polarisations' onsets lie close together: their spread, from where one reaches 1 per μm to where all do, is 0.06 eV.", "Up to 9 eV, the mean ε₂, smoothed by 0.1 eV, has peaks of 13 at 2.9 eV, 9.0 at 4.3 eV and 7.7 at 7.4 eV.", "Light of 589 nm lies above the direct gap, so the index there is the real part of a complex one, which we haven't tested and which can change fast with the wavelength. The mean index doesn't rise from 656 nm to 486, where it is 4.01 and 3.93, so it has no Abbe number.", "Sunlight (AM1.5G) offers 35.1 mA/cm² above the band gap of 1.34 eV, of which a film 500 nm thick on a mirror, with no reflection at its front, absorbs 15.2 by direct transitions. With only the radiative loss of a perfect absorber with that gap, a film's efficiency would be 14.2%. With so indirect a gap a real film also absorbs with a phonon's help, as silicon does, and could be far more efficient.", "The remaining notes are on the crystal's structure and ground state.", "At its size, the gap in r²SCAN is typically 20 to 40% too narrow, by our tests, and can be under half the real one."]}, "run_times": {"this_property": ["HSE06 single point with band energies (20 atoms, 42 k-points, bands at 9 k-points): 24 s on 32 vCPUs (AMD EPYC).", "HSE06 single point (20 atoms, 42 k-points): 16 s on 32 vCPUs (AMD EPYC).", "r²SCAN single point with independent-particle optics (20 atoms, 84 k-points, 42-point k-mesh for the optics, 211 bands, k·p interpolation between the k-points): 2.5 min on 4 vCPUs (AMD EPYC).", "r²SCAN single point with independent-particle optics (20 atoms, 84 k-points, 1 k-point for the optics, 69 empty bands): 55 s on 4 vCPUs (AMD EPYC).", "Together these used 35 vCPU-minutes."]}}